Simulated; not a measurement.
{"material": "amorphous SiO₂/largely crystalline HfO₂ with an oxide layer of 75% In and 25% Ca", "family": "dipole layers between amorphous silica and largely crystalline hafnia", "design": {"dopant": "Ca", "codopant": "In", "share": 75}, "added_cations_1e14_per_cm2": {"Ca": 1.81, "In": 5.44}, "method": "Learned potentials made this structure. NEP89 quenched the two films, and PET-MAD relaxed them, and then, with every mass set to 25 u, melted the middle of the stack at 5000 K, held it at 3200 K for 4.5 ps, cooled it to 1400 K in 9 ps and then to 100 K, and relaxed it. r²SCAN at 500 eV (PAW, Γ point, dipole correction) then relaxed it for up to 12 steps, towards 0.12 eV/Å. Atoms tagged 0 stayed where the potentials put them, and those tagged 2 moved as one body. The undoped stacks' and crystalline oxides' values were calculated beforehand in the DFT code, with the same PAW files. A threshold shift is the vacuum step of a blank, which is the same stack with a layer of HfO₂, less this stack's.", "check_against_measurements": "This method missed its check: for six elements, differences between mean shifts were 0.32 V off, where 0.25 was allowed and predicting no change gives 0.44. That supports a large change's direction, and not its size. The other quantities are unchecked. No measured shift was compared for Ca. No measured shift was compared for In.", "limits": "There is no silicon channel, gate metal or fixed charge, and the layer was put at the interface by hand. The potentials have no explicit long-range electrostatics. PET-MAD's energies favour large dipoles more than r²SCAN's do, so it probably exaggerates differences between layers. The slab's free faces can set its gap. The melt's height is fixed by an assumed volume for each oxide, which the added thickness mostly repeats.", "note": "This is one small glass. Its step scatters from glass to glass by 0.6 to 1.2 V, depending on the layer, so only the mean of many is a prediction. A state's shares are as the DFT code divides it among the atoms, and another division would give other shares.", "zero_of_the_shifts": "The blank only adds HfO₂ to HfO₂, which should shift nothing, yet its vacuum step lies 0.26 ± 0.05 V from that of the stack with no layer, for an unknown cause. So the zero of these shifts is unsure by about that much, and those from the blank were mostly more negative than the measured ones.", "threshold_shift_of_all_cells_V": {"mean": -0.485, "standard_error": 0.079, "cells": 127, "mean_from_the_stack_with_no_layer": -0.219}, "r2SCAN": {"vacuum_step_hafnia_less_silica_eV": -0.277, "slab_gap_eV": 2.618, "highest_filled_state_shares": {"Si": 0.01, "O": 0.94, "Hf": 0.05, "In": 0.0, "Ca": 0.01}, "lowest_empty_state_shares": {"Si": 0.05, "O": 0.56, "Hf": 0.01, "In": 0.37, "Ca": 0.01}, "threshold_shift_V": -0.964, "largest_force_left_eV_per_angstrom": 0.11, "dopants": {"Ca": {"effective_coordination_number": 5.22, "oxygen_bond_angstrom": 2.393, "share_of_its_oxygens_on_Si": 0.42, "share_of_its_oxygens_on_Hf": 0.58}, "In": {"effective_coordination_number": 4.73, "oxygen_bond_angstrom": 2.133, "share_of_its_oxygens_on_Si": 0.71, "share_of_its_oxygens_on_Hf": 0.38}}, "Si_O_Si_bridges": 38, "oxygens_on_one_Si": 20, "O_O_bonds": 0}, "structure_from_the_learned_potentials": {"cell_angstrom": [10.5, 10.5, 29.0], "elements": "Si Si O O O O Si Si O Si Si Si O O Si O O O O O Si Si Si O Si Si O O Si Si O Si O O O O O Si Si O O O O O O O O O O O Si O Si O O O Si O O O Si O O O O O O O O Si Si O O O O O Hf Hf Hf O O O Hf O O O O O Hf O Hf O Hf O O O O Hf O O Hf O Hf Hf Hf O O Hf Hf O Hf O O O O O Hf O O O O O Hf Hf Hf O Hf O Hf O O O O O O Hf O O O O O Hf O Hf O In O Ca O O In In In O O O Ca In O In O O O", "tags": "1110111010001000001010101001111100010000111001100100101001011110011001011121111112121222212121211222122211121122221211122121211222111122222211211111111111111111111", "positions_angstrom": [[0.682, 9.433, 10.277], [8.534, 0.695, 9.277], [2.037, 5.785, 9.747], [2.651, 1.291, 7.307], [0.087, 8.601, 11.509], [8.636, 9.745, 16.801], [4.826, 6.941, 11.506], [8.625, 1.405, 6.198], [5.823, 7.881, 12.389], [2.862, 2.906, 7.238], [1.826, 6.92, 8.591], [10.411, 3.842, 6.148], [3.981, 6.01, 12.524], [6.499, 3.457, 7.471], [7.624, 4.631, 7.515], [4.256, 3.054, 6.316], [7.015, 5.874, 6.691], [8.949, 10.359, 5.775], [0.909, 3.937, 17.804], [7.37, 8.236, 5.65], [8.684, 0.427, 15.712], [3.783, 0.12, 7.345], [2.127, 4.112, 9.842], [3.461, 9.398, 6.314], [6.459, 9.147, 11.558], [7.291, 8.768, 8.856], [8.755, 1.414, 7.841], [3.16, 2.67, 13.711], [6.628, 3.544, 14.575], [6.812, 4.877, 10.452], [7.57, 9.981, 12.315], [2.582, 9.1, 14.646], [2.096, 7.242, 5.444], [6.136, 8.044, 7.966], [7.091, 1.838, 5.712], [1.41, 8.267, 13.869], [9.135, 4.276, 7.061], [0.604, 6.722, 5.932], [6.324, 7.329, 6.502], [3.176, 3.6, 8.696], [6.626, 2.522, 13.294], [8.948, 4.924, 17.802], [8.375, 1.815, 10.448], [7.843, 4.937, 9.079], [9.776, 2.42, 5.566], [7.261, 8.27, 10.377], [1.263, 8.293, 9.246], [1.421, 3.504, 6.731], [3.222, 7.095, 7.767], [8.043, 4.897, 11.571], [3.409, 7.758, 6.289], [8.639, 8.682, 7.897], [3.109, 1.454, 14.866], [4.869, 7.239, 5.78], [2.678, 3.729, 11.336], [10.0, 7.893, 5.667], [8.78, 8.806, 6.248], [2.16, 10.088, 10.777], [7.026, 10.352, 9.104], [5.87, 3.611, 10.722], [5.964, 1.222, 16.109], [3.488, 5.935, 15.989], [9.832, 2.73, 12.592], [5.224, 0.85, 7.12], [3.758, 9.966, 8.806], [6.246, 2.81, 15.968], [0.687, 3.476, 9.539], [0.204, 5.249, 5.311], [0.657, 6.54, 7.549], [3.679, 9.555, 10.36], [5.748, 2.313, 6.599], [9.977, 10.387, 9.67], [2.523, 0.164, 14.063], [3.175, 0.484, 18.753], [7.801, 2.543, 23.683], [3.97, 8.33, 14.39], [7.194, 6.097, 17.479], [5.117, 4.319, 19.501], [4.792, 7.502, 19.578], [0.814, 9.532, 20.039], [9.44, 0.152, 14.258], [2.551, 6.048, 23.677], [7.332, 9.277, 18.277], [10.242, 2.546, 23.626], [6.549, 6.545, 15.696], [7.803, 6.042, 23.678], [2.544, 9.547, 23.681], [10.196, 7.799, 21.67], [8.947, 7.795, 23.256], [7.108, 0.499, 15.223], [6.36, 9.543, 22.156], [8.944, 2.55, 19.442], [8.948, 0.792, 23.258], [0.428, 6.034, 19.955], [7.473, 4.29, 21.867], [0.243, 4.514, 14.625], [8.739, 9.783, 19.614], [3.694, 0.794, 23.256], [4.946, 0.793, 21.672], [7.476, 0.791, 21.87], [4.772, 6.511, 14.79], [4.947, 7.792, 21.669], [3.694, 7.796, 23.253], [3.697, 4.295, 23.258], [9.954, 0.891, 19.617], [2.277, 2.048, 16.105], [6.056, 0.618, 17.652], [1.111, 6.048, 22.15], [9.229, 5.242, 13.35], [3.866, 2.84, 18.835], [6.361, 6.042, 22.155], [7.474, 7.794, 21.868], [4.946, 4.294, 21.673], [10.198, 0.794, 21.67], [8.342, 7.496, 18.57], [10.243, 6.047, 23.623], [10.05, 7.878, 19.541], [3.732, 5.772, 19.401], [0.66, 0.759, 18.028], [2.224, 7.798, 21.862], [2.226, 0.798, 21.865], [5.919, 9.619, 19.905], [6.36, 2.54, 22.156], [2.094, 2.243, 18.104], [1.108, 9.548, 22.151], [6.012, 4.643, 17.827], [4.974, 0.976, 19.461], [10.238, 9.548, 23.626], [1.111, 2.546, 22.153], [2.549, 2.547, 23.682], [5.481, 4.586, 14.059], [5.952, 7.796, 17.957], [9.071, 7.071, 13.735], [6.095, 2.519, 20.082], [4.985, 9.543, 23.624], [8.948, 4.292, 23.254], [4.991, 2.543, 23.63], [4.993, 6.047, 23.629], [7.796, 9.544, 23.689], [2.225, 4.296, 21.867], [0.619, 7.888, 17.925], [10.127, 4.157, 19.424], [10.197, 4.292, 21.668], [1.86, 9.491, 18.093], [4.545, 0.958, 15.419], [9.554, 3.614, 10.662], [0.312, 5.131, 12.05], [1.736, 6.924, 12.007], [3.711, 7.912, 10.722], [5.089, 10.002, 11.088], [1.29, 3.47, 13.094], [8.229, 1.363, 12.698], [4.599, 3.666, 12.346], [3.199, 8.233, 18.77], [9.184, 1.82, 16.285], [8.082, 4.246, 14.767], [2.196, 6.175, 17.765], [9.766, 3.736, 16.277], [6.26, 6.036, 20.083], [9.942, 8.845, 13.466], [2.276, 9.31, 16.204], [0.993, 2.544, 20.0], [5.749, 6.119, 10.454]]}, "structure_after_r2SCAN": {"cell_angstrom": [10.5, 10.5, 29.0], "elements": "Si Si O O O O Si Si O Si Si Si O O Si O O O O O Si Si Si O Si Si O O Si Si O Si O O O O O Si Si O O O O O O O O O O O Si O Si O O O Si O O O Si O O O O O O O O Si Si O O O O O Hf Hf Hf O O O Hf O O O O O Hf O Hf O Hf O O O O Hf O O Hf O Hf Hf Hf O O Hf Hf O Hf O O O O O Hf O O O O O Hf Hf Hf O Hf O Hf O O O O O O Hf O O O O O Hf O Hf O In O Ca O O In In In O O O Ca In O In O O O", "tags": "1110111010001000001010101001111100010000111001100100101001011110011001011121111112121222212121211222122211121122221211122121211222111122222211211111111111111111111", "positions_angstrom": [[0.659, 9.427, 10.241], [8.523, 0.7, 9.274], [2.015, 5.788, 9.737], [2.651, 1.291, 7.307], [0.021, 8.584, 11.436], [8.352, 9.737, 16.648], [4.74, 6.9, 11.403], [8.625, 1.405, 6.198], [5.743, 7.804, 12.332], [2.862, 2.906, 7.238], [1.826, 6.92, 8.591], [10.411, 3.842, 6.148], [3.866, 5.952, 12.369], [6.499, 3.457, 7.471], [7.624, 4.631, 7.515], [4.256, 3.054, 6.316], [7.015, 5.874, 6.691], [8.949, 10.359, 5.775], [0.636, 3.963, 17.628], [7.37, 8.236, 5.65], [8.417, 0.433, 15.587], [3.783, 0.12, 7.345], [2.06, 4.116, 9.794], [3.461, 9.398, 6.314], [6.405, 9.083, 11.545], [7.291, 8.768, 8.856], [8.755, 1.414, 7.841], [2.986, 2.623, 13.593], [6.409, 3.529, 14.451], [6.728, 4.844, 10.396], [7.544, 9.921, 12.282], [2.282, 9.074, 14.492], [2.096, 7.242, 5.444], [6.136, 8.044, 7.966], [7.091, 1.838, 5.712], [0.999, 8.268, 13.899], [9.135, 4.276, 7.061], [0.604, 6.722, 5.932], [6.324, 7.329, 6.502], [3.176, 3.6, 8.696], [6.437, 2.512, 13.16], [8.668, 4.977, 17.664], [8.328, 1.824, 10.425], [7.843, 4.937, 9.079], [9.776, 2.42, 5.566], [7.239, 8.241, 10.363], [1.258, 8.318, 9.189], [1.421, 3.504, 6.731], [3.222, 7.095, 7.767], [7.908, 4.852, 11.55], [3.409, 7.758, 6.289], [8.639, 8.682, 7.897], [2.863, 1.4, 14.718], [4.869, 7.239, 5.78], [2.541, 3.684, 11.283], [10.0, 7.893, 5.667], [8.78, 8.806, 6.248], [2.131, 10.078, 10.76], [7.026, 10.352, 9.104], [5.768, 3.582, 10.601], [5.7, 1.179, 15.93], [3.234, 5.964, 15.764], [9.743, 2.723, 12.532], [5.224, 0.85, 7.12], [3.758, 9.966, 8.806], [5.961, 2.767, 15.799], [0.61, 3.53, 9.438], [0.204, 5.249, 5.311], [0.657, 6.54, 7.549], [3.644, 9.541, 10.349], [5.748, 2.313, 6.599], [9.966, 10.409, 9.65], [2.219, 0.137, 13.919], [2.858, 0.506, 18.605], [7.471, 2.564, 23.476], [3.575, 8.237, 13.984], [6.889, 6.121, 17.336], [4.833, 4.32, 19.272], [4.475, 7.512, 19.379], [0.5, 9.556, 19.826], [9.25, 0.206, 14.172], [2.221, 6.069, 23.47], [7.022, 9.289, 18.116], [9.913, 2.567, 23.419], [6.301, 6.584, 15.528], [7.473, 6.063, 23.471], [2.215, 9.568, 23.474], [9.867, 7.82, 21.462], [8.618, 7.816, 23.049], [6.853, 0.468, 15.042], [6.031, 9.564, 21.949], [8.669, 2.574, 19.226], [8.619, 0.813, 23.051], [0.15, 6.069, 19.746], [7.144, 4.311, 21.66], [0.04, 4.546, 14.581], [8.426, 9.818, 19.432], [3.365, 0.815, 23.049], [4.617, 0.814, 21.464], [7.146, 0.812, 21.663], [4.547, 6.505, 14.59], [4.618, 7.813, 21.462], [3.365, 7.817, 23.046], [3.367, 4.316, 23.051], [9.659, 0.905, 19.406], [2.013, 2.026, 15.929], [5.772, 0.596, 17.47], [0.782, 6.069, 21.943], [9.054, 5.264, 13.285], [3.603, 2.836, 18.589], [6.031, 6.063, 21.948], [7.145, 7.816, 21.661], [4.617, 4.315, 21.466], [9.868, 0.815, 21.463], [8.036, 7.525, 18.407], [9.914, 6.068, 23.416], [9.759, 7.902, 19.333], [3.453, 5.771, 19.132], [0.368, 0.767, 17.807], [1.895, 7.82, 21.655], [1.896, 0.819, 21.658], [5.61, 9.629, 19.715], [6.03, 2.561, 21.949], [1.808, 2.254, 17.929], [0.779, 9.569, 21.944], [5.75, 4.617, 17.602], [4.671, 0.988, 19.276], [9.909, 9.569, 23.418], [0.782, 2.568, 21.946], [2.22, 2.568, 23.475], [5.269, 4.569, 13.935], [5.631, 7.819, 17.761], [8.757, 7.084, 13.574], [5.793, 2.53, 19.877], [4.656, 9.564, 23.417], [8.618, 4.313, 23.046], [4.662, 2.564, 23.423], [4.664, 6.068, 23.422], [7.466, 9.565, 23.482], [1.896, 4.318, 21.66], [0.3, 7.943, 17.689], [9.84, 4.181, 19.256], [9.868, 4.314, 21.461], [1.577, 9.51, 17.905], [4.29, 0.866, 15.244], [9.513, 3.645, 10.632], [0.188, 5.168, 12.016], [1.651, 6.96, 12.115], [3.659, 7.9, 10.638], [5.058, 9.968, 11.087], [1.14, 3.496, 13.101], [8.101, 1.398, 12.638], [4.46, 3.606, 12.217], [2.844, 8.239, 18.674], [8.83, 1.847, 16.171], [7.859, 4.234, 14.652], [1.884, 6.205, 17.544], [9.486, 3.738, 16.18], [5.964, 6.046, 19.851], [9.588, 8.878, 13.295], [2.232, 9.27, 16.079], [0.703, 2.558, 19.793], [5.686, 6.103, 10.357]]}, "run_times": ["melt and quench of 2 cells with the learned potential PET-MAD, 64 runs (163 atoms): 2,152 to 5,158 s each on 4 vCPUs (AMD EPYC, Intel Xeon).", "r²SCAN relaxation, 127 runs (163 atoms): 127 to 1,056 s each on 16 vCPUs (AMD EPYC, Intel Xeon).", "HSE06 single point, 4 runs (163 atoms): 449 to 488 s each on 16 vCPUs (AMD EPYC)."]}